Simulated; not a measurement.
{"formula": "C", "space_group": "Fd-3m", "property": "point defect", "of": {"defect": "interstitial Mg"}, "method": {"name": "r²SCAN supercell at one k-point, searched from several starting structures in PBEsol, corrected for its size, and set against HSE06's band edges, with the energies of the states that are stable or nearly so from a larger supercell of 280 atoms", "program": "VASP 6.6.1, with our DFT code for the band edges and the permittivity, and pydefect 0.10.1 for the correction", "known_error": "This sort of defect wasn't checked systematically, but donors' levels deeper than 0.1 eV were 0.4 eV from measured ones on average, and anion vacancies' 0.6 eV; formation energies were 0.5 eV off for Schottky and Frenkel pairs, nearly all in halides, and a like calculation of neutral oxygen vacancies was 0.8 eV off; those tests had no larger supercell."}, "notes": ["Charges from +2 to −4 were calculated, in a supercell of 128 atoms whose images lie 10.1 Å apart. There, at one mean-value k-point, away from Γ, VASP relaxed eleven defect structures with PBEsol, and then, with r²SCAN, the best at each charge that the defect held. A relaxation stops, often at its first step in the second functional, once it is predicted to gain under 4 meV more in the first or 8 meV in the second, and that gain is counted. One that runs out of steps may have up to 50 meV left. The size correction (after Kumagai and Oba) uses a static permittivity of 5.8.", "The remaining notes are on the crystal's structure and ground state.", "A real form can lie above another if it is made at high pressure or temperature. DFT can also misrank two forms, as r²SCAN puts rutile above anatase, and hcp Co above bcc.", "The gap in r²SCAN is typically 20 to 30% too narrow, by our tests."], "caution": "Some of these results are doubtful; see the notes after them.", "structure": {"origin_choice": 2, "cell": {"a": 3.56}, "sites": [["C", "8a", 0.125, 0.125, 0.125]], "relaxed_in": "r²SCAN", "starting_structure": "a measured one from the Crystallography Open Database"}, "values": {"host_band_gap_eV": 5.3, "stable_charges": [2, 1, 0], "further_charges_may_be_stable": true, "transition_levels": [{"charges": "+2/+1", "above_valence_band_eV": 2.27, "below_conduction_band_eV": 3.04}, {"charges": "+1/0", "above_valence_band_eV": 3.1, "below_conduction_band_eV": 2.2}], "formation_energy_with_fermi_level_at_valence_band_top_eV": {"+2": 12.74, "+1": 15.01, "0": 18.11}, "formation_energy_with_fermi_level_in_mid_gap_eV": 17.66, "growth_for_these_energies": {"favours_the_defect": "most", "chemical_potentials_from_elements_at_0_K_eV": {"Mg": 0.0}, "in_equilibrium_with": ["elemental Mg"]}, "unpaired_electrons": {"+2": 0, "+1": 1, "0": 0}, "capture_of_a_carrier": {"charge_before": 2, "captures": "electron", "zero_phonon_line_eV": 3.04, "relaxation_energy_eV": 1.22, "mean_phonon_energy_meV": 48, "huang_rhys_factor": 25.3, "classical_barrier_to_nonradiative_capture_eV": 0.67, "emission_peak_if_radiative_eV": 1.82, "emission_width_at_300_K_eV": 0.67}}, "ground_state": {"method": "r²SCAN", "program": "our DFT code", "energy_above_hull_meV_per_atom": 113, "magnetic_order": "none"}, "notes_on_the_results": {"notes": ["Aligned by the mean electrostatic potential, HSE06's valence-band top lies 0.60 eV below r²SCAN's, and its conduction-band bottom 0.38 eV above r²SCAN's, whose gap is 4.32 eV with the supercell's settings. Unless it is said below, a deep level stays put while those edges move, so its depth changes by that edge's shift.", "With r²SCAN, VASP also relaxed the states that are stable or nearly so in a larger supercell, of 280 atoms whose images lie 12.8 Å apart, and corrected them likewise. That changed their energies by −0.14 eV at +2, −0.28 eV at +1, −0.41 eV at 0, −0.42 eV at −1 and −0.55 eV at −2. The results include those changes, while the structures, the relaxation that follows a capture and any other state's energy are the first cell's. Counting from the valence-band top, the first cell alone gave (+2/+1) at 2.41 eV; (+1/0) at 3.22 eV; (0/−1) at 4.13 eV; (−1/−2) at 4.77 eV. Not all of that is settled. A still larger cell might move (+2/+1), (+1/0), (−1/−2) and the formation energy by up to as much again, either way.", "At a charge of +2, it has 10 C at 1.73 to 1.92 Å. At a charge of +1, with one unpaired electron and 70% of the atoms' spin on two C, it has 10 C at 1.72 to 2.04 Å. At a charge of 0, it has 9 C at 1.71 to 1.95 Å. At a charge of −1, with one unpaired electron and 70% of the atoms' spin on five C, it has 10 C at 1.77 to 2.11 Å. At a charge of −2, it has 10 C at 1.78 to 2.15 Å.", "At a charge of +2 the defect can capture an electron from the conduction-band bottom, which frees 3.04 eV. The atoms then move, by 1.8 amu^½ Å in mass-weighted distance, and give 1.22 eV to phonons, so the emission peaks at 1.82 eV. Of that relaxation, 0.02 eV is the correction for the cell's size, mostly for the ions' polarisation beyond it. The motion and its forces are only those within the cell. By the forces that set off that motion, the phonons' mean energy is 48 meV, and so the Huang–Rhys factor is 25. That makes the band 0.57 eV wide at half its height in the cold, and 0.67 eV at 300 K. The two states' parabolas cross 0.67 eV up, which is the classical barrier to capture without light. Any error in HSE06's gap passes into these energies. Stiff modes rule the phonons' mean energy, so the Huang–Rhys factor is a lower bound. In our tests in GaN, this method's emission peaks were 0.15 to 0.9 eV too low.", "At a charge of −1 or −2 the defect has more electrons than its kind usually holds. The extra electrons may be trapped on the host's atoms beside it, and no run shows whether they would be lower if trapped far away.", "A charge more negative than 0 would be unusual for this defect, and isn't counted. Whether a charge more negative than 0 is stable isn't known, since that turns on an energy that this method can't give.", "These numbers aren't settled, and are only for information. With the Fermi level at the valence-band top, the formation energy came out at 22.23 eV at a charge of −1, 26.87 eV at −2, 34.08 eV at −3 and 41.53 eV at −4. Counted from the valence-band top, the runs put the level (0/−1) at 4.12 eV and the level (−1/−2) at 4.64 eV.", "The size correction reaches 1.7 eV in the first supercell, so the energy at a charge of +2 is less sure. Only its likeliest places were calculated, so a lower one may have been missed. Only the nearest neighbours are listed, so longer bonds may be left out. HSE06 often makes so wide a gap too narrow, by a few tenths of an eV or, in the widest, by over 2 eV, so levels may lie further from one edge or both than is given, and one just inside the true gap may be missed. The edges' error also passes into the formation energies of charged states, and of those with a shallow or localised carrier.", "The functionals r²SCAN, HSE06 and DD-RSH-CAM agree that this defect can turn positive (a donor level), and that it is stable at a charge of +2, +1 and 0. A level counts here however deep it is, and needn't dope the crystal. Further charges may be stable in each. Of the levels that can be compared, (+2/+1) differs most: r²SCAN, HSE06 and DD-RSH-CAM put it 43%, 44% and 45% of the way up their gaps, and differ by 2% of the gap. These results aren't independent: each hybrid starts from r²SCAN's structures and spins and tries no other charge, and r²SCAN takes HSE06's band edges.", "Across a series of dopants between the atoms in this crystal, r²SCAN, HSE06 and DD-RSH-CAM mostly agree on the trend of the levels that all three give as values. Among 16 dopants, 144 pairs of those levels have the same charges and lie at least 5% of the gap apart in some functional, and all three put 138 of these pairs in the same order. That leaves out any level that one of them doesn't settle, on which they may agree less. On whether a dopant can turn positive, negative, both or neither anywhere in the gap, they agree for 16 of the 16 whose stable charges all three give.", "The remaining notes are on the crystal's structure and ground state.", "Another structure of this formula, a measured one (COD 1200018) in space group R-3m, whose strongest bonds, judged by their lengths, form layers, lies 113 meV per atom below the crystal."]}, "run_times": {"this_property": ["Our DFT code, r²SCAN single point (2 atoms, 9×9×9 k-mesh): 3 s on 4 vCPUs (AMD EPYC).", "Our DFT code, HSE06 single point with band energies (2 atoms, 432 k-points, bands at 2 k-points): 3 s on 16 vCPUs (Intel Xeon).", "Our DFT code, r²SCAN single point with band energies (2 atoms, 12×12×12 k-mesh, bands at 4 k-points): 2 s on 4 vCPUs (AMD EPYC).", "Our DFT code, r²SCAN DFPT Γ-point phonons, permittivity and Born charges with their ground state (2 atoms, 9×9×9 k-mesh, further k-points of its own for the field's response): 4 s on 4 vCPUs (AMD EPYC).", "pydefect, finite-size charge corrections, 22 runs: 1 to 4 s each on 4 vCPUs (AMD EPYC), summing to 57 s.", "Its runs, timed or not, include those on the perfect crystal, and any on an element, but not those behind its hull of competing phases."]}}